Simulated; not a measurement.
{"formula": "Pt6AgSn", "space_group": "P4/mmm", "property": "optical response and colour of a metal", "method": {"name": "r²SCAN", "program": "dft", "known_error": "In our tests on 21 metals, its reflectance near 633 nm missed the measured one by 4 percentage points in the median, but by 19 to 28 in copper, TiN and AuAl₂, and in an earlier test by 38 in VN."}, "notes": ["The spectrum is that of independent particles, without local fields or spin–orbit coupling. The free electrons' damping isn't calculated, but taken as 0.1 eV. The transitions between bands are smeared by 0.1 eV, and their lifetimes, which would smooth peaks and dips, are left out.", "A reflectance is a flat surface's at normal incidence, and the colour is that of its mirror reflection in daylight. They and ε are means over polarisations. The film is free-standing and has that mean ε, and the sunlight is AM1.5G. The sphere is far smaller than the wavelength, and a value for a range is a mean over photon energy.", "The lowest plasmon is taken as the first energy at which ε₁ rises through zero with an ε₂ under 2, or under 5 if that zero is sharp. The strongest peak of energy loss can lie far higher. Over 8 eV ε₁ often grazes zero, so the plasmon can be many eV wide, and another zero could have counted. Its energy hasn't been tested against measurement."], "structure": {"cell": {"a": 4.017, "c": 7.913}, "sites": [["Pt", "1a", 0, 0, 0], ["Pt", "1b", 0, 0, 0.5], ["Pt", "4i", 0, 0.5, 0.2504], ["Ag", "1c", 0.5, 0.5, 0], ["Sn", "1d", 0.5, 0.5, 0.5]], "relaxed_in": "r²SCAN", "starting_structure": "a calculated one from the Alexandria database"}, "values": {"unscreened_plasma_energy_of_free_electrons_eV": 5.22, "polarisation_of_plasmon_and_onset": "none, as they are those of the mean ε", "lowest_plasmon_eV": 23.51, "interband_onset_eV": null, "reflectance_percent": {"450 nm": 59, "550 nm": 64, "633 nm": 65, "650 nm": 66}, "permittivity_at_633_nm": {"ε1": -9.5, "ε2": 27}, "interband_ε2": {"0.5 eV": 67, "0.75 eV": 55, "1 eV": 38, "1.25 eV": 32, "1.5 eV": 31, "2 eV": 26, "3 eV": 14, "5 eV": 5.9}, "plasmonic_quality_−ε1/ε2_at_633_nm": 0.35, "colour_CIELAB": {"L*": 84, "a*": 0, "b*": 5, "C*": 5}, "sunlight_absorbed_by_an_opaque_piece_percent": 33, "daylight_through_a_10_nm_film_percent": 18, "width_of_hyperbolic_range_eV": 0.0, "absorption_of_a_small_sphere_in_water_um2_per_um3": {"400 to 700 nm": 14, "700 to 1350 nm": 4.1}, "mean_interband_ε2_from_800_to_2500_nm": 43}, "ground_state": {"method": "r²SCAN", "program": "dft", "energy_above_hull_meV_per_atom": 48, "magnetic_order": "none"}, "notes_on_the_results": {"notes": ["The mean ε₁ first rises through zero at 5.70 eV, but with an ε₂ of 5.2 that is too damped to count as a plasmon. The lowest zero that is sharp, or has little loss, is the plasmon at 23.51 eV.", "The mean ε₂ of the transitions between bands is already over 1 at 0.3 eV, the lowest energy that is looked at, so no onset is given. A clear window, in which it stays under 1 just above the plasmon, is looked for only where the plasmon lies under 5 eV.", "At 633 nm, depending on the polarisation, it reflects 64% across c and 68% along c, a contrast of 4 points.", "The absorption of a small sphere of it in water has no strong, clear peak between 0.5 and 5 eV, but rises to 73 μm² per μm³ by 5 eV. The sphere's plasmon needs ε₁ near −3.5 and a small ε₂.", "From 7.41 eV to 8 eV, the highest that is looked at, ε₁ is negative for one polarisation and positive for another, and that is the widest of several such stretches. But to count as hyperbolic it has to be larger in size than ε₂ in both, and no such range is 0.05 eV wide. Within that stretch it comes nearest at 7.52 eV, where ε is 0.28 + 5.5i across c and −0.30 + 5.8i along c."]}, "run_times": {"this_property": ["r²SCAN single point with independent-particle optics (8 atoms, 486 k-points, 141 bands, k·p interpolation between the k-points): 95 s on 4 vCPUs (AMD EPYC)."]}}